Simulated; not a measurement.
{"title": "AlCl₃(g) → AlCl₂* + Cl*, at two neighbouring atoms of a step's edge (bare C and bare C) on otherwise H-covered 4H-SiC(0001) with bilayer steps", "sort": "dissociative adsorption", "process": "epitaxy on 4H-SiC from the vapour, or its doping, pretreatment or contamination", "equation": "AlCl₃(g) → AlCl₂* + Cl*", "surface": "H-covered 4H-SiC(0001) with bilayer steps: the face that ends in Si, with a strip of the top bilayer, four zigzag chains wide, that runs along ⟨11-20⟩ and repeats every eight. The slab is two atomic layers thinner between the strips. The site is at the edge that ends in atoms with one dangling bond each. At the other edge, a top atom of Si is bonded to the lower terrace, and one of C bears two H. The terraces are far narrower than an off-axis wafer's, and only one of the polytype's two sorts of bilayer is on top. Each dangling bond bears H, except at the reacting site. The site is two neighbouring atoms of a step's edge (C and C), which are bare. What it costs to uncover a site isn't counted. In the equation, * marks a group on the surface.", "molecules": ["aluminium trichloride"], "series": [{"series": "dissociative adsorption, as the face changes (reaction: AlCl₃(g) → AlCl₂* + Cl*; crystal: 4H-SiC; cover of the other sites: H)", "what_changes": "the face", "here": "(0001) with bilayer steps, at two neighbouring atoms of a step's edge (bare C and bare C)"}, {"series": "dissociative adsorption, as the reaction changes (crystal: 4H-SiC; face: (0001) with bilayer steps; cover of the other sites: H; at two neighbouring atoms of a step's edge (bare C and bare C))", "what_changes": "the reaction", "here": "AlCl₃(g) → AlCl₂* + Cl*"}, {"series": "dissociative adsorption, as the site changes (reaction: AlCl₃(g) → AlCl₂* + Cl*; crystal: 4H-SiC; face: (0001) with bilayer steps; cover of the other sites: H)", "what_changes": "the site", "here": "at two neighbouring atoms of a step's edge (bare C and bare C)"}], "method": {"slab": "The slab has 6 atomic layers, and was built at the bulk's r²SCAN+rVV10 lattice constants. Its lowest two layers are held, as is the underside's ending of H. The top's reconstruction and cover were chosen, and weren't tested against others. For this record DFT relaxed all but the 96 held atoms of the slab's 222 (Si₈₀C₈₀H₆₂), in a periodic cell of 12.30 by 21.30 Å at 90° (2.62 nm²) that is 22.5 Å high.", "dft": "Plane-wave PAW DFT in our DFT code, with a cutoff of 510 eV (around which the plane waves fade out), the single k-point (0.25, 0.25), Gaussian smearing of 0.02 eV and a dipole correction. Each gas is one molecule in a box, at the same cutoff. Structures were converged on r²SCAN+rVV10's own forces, to 0.03 eV/Å unless a doubt says otherwise, by our optimiser, in which a learned potential only chooses the next point. Each energy is then a single point with a search for lower electronic states, magnetic ones included. The values in HSE06-D3(BJ), rev-vdW-DF2, RPBE and ωB97M-V are such single points on r²SCAN+rVV10's structures, and not those methods' own minima or saddles. RPBE has no dispersion term, so can put a state that dispersion binds, as it does a large adsorbed molecule, far too high.", "search": "Paths were searched with the potential PET-MAD (PET-MAD-S 1.6, learned from r²SCAN without spin), with D3(BJ) added. From 2 choices of reacting atoms it relaxed 124 poses with the bonds half made, tried to climb from 7 of them to saddles, and drove the bonds from 26 other starts, and found 32 paths, repeats included. 2 of the lowest paths were then tried in DFT. The record gives one that runs downhill from the gas if there is one, and otherwise the lowest, preferring those without side reactions. Each saddle has a negative curvature in DFT, and was followed down on both sides. A lower path, or another reaction altogether, may exist. Any barrier between the gas and the path's start wasn't searched for in DFT.", "zero_point_terms": "They are harmonic, from the vibrations of 14 atoms at and around the reacting bonds, with all the others held. Each is for r²SCAN+rVV10's own states, and needn't suit a method whose value is between others."}, "known_errors": ["This sort of step missed our check against measurements. Against 3 measured activation energies of hydrides' and HCl's sticking on Si(001) and Ge(001), with zero-point terms added and the lowest of our mechanisms for each, r²SCAN+rVV10 was off by 0.33 eV on average (98% of their mean size), and too low in each. On the same structures the error was 0.26 eV (77%) in HSE06-D3(BJ), 0.21 eV (62%) in rev-vdW-DF2, 0.19 eV (57%) in RPBE. An apparent activation energy of sticking is only a rough measure of the saddle's energy from the gas.", "In 94 random steps of this kind, a second search with two to four times the tries found a path more than 0.1 eV lower, or one with no barrier, in 6, where barriers averaged 1.0 eV. Six slower ones hadn't ended, and neither search can find a mechanism that wasn't among its routes.", "On our structures, mostly of non-metals, VASP's single points repeated 133 of r²SCAN+rVV10's barriers to 0.008 eV on average (1% of their mean size), and 159 reaction energies to 0.012 eV (1%). A finer k-mesh moved such values by under 0.01 eV on average (under 1%), and by 0.17 eV at most.", "Energies are electronic ones, extrapolated to no smearing, with no zero-point, thermal or entropy terms and no spin–orbit coupling. They hold for this slab and coverage, and the slab's size wasn't varied for this case."], "doubts": ["Some of these results are doubtful; see the notes after them."], "reacting_bonds": {"site_and_mechanism": "AlCl₂ goes to a surface C atom and Cl to the other", "bonds_to_form": ["Al223–C30", "Cl224–C31"], "bonds_to_break": ["Al223–Cl224"]}, "outcome": "One saddle was found on the path.", "values": [{"quantity": "barrier, for a later part of the step", "definition": "The energy of the saddle less that of the path's start.", "eV": {"r²SCAN+rVV10": 0.24, "HSE06-D3(BJ)": 0.22, "rev-vdW-DF2": 0.19, "RPBE": 0.23, "ωB97M-V": 0.21}, "agreement": "The slab's 4 methods with dispersion span 0.05 eV, or 21% of r²SCAN+rVV10's value.", "zero_point_term_to_add_eV": {"r²SCAN+rVV10": -0.01}}, {"quantity": "saddle's energy from the gas, for a later part of the step", "definition": "The energy of the saddle less that of the reactants apart. It's negative where the saddle lies below the gas's level.", "eV": {"r²SCAN+rVV10": -1.5, "HSE06-D3(BJ)": -2.08, "rev-vdW-DF2": -1.77, "RPBE": -0.44, "ωB97M-V": -2.11}, "agreement": "The slab's 4 methods with dispersion agree on the sign, and span 0.61 eV, or 41% of r²SCAN+rVV10's value. RPBE, without dispersion, has the same sign as r²SCAN+rVV10.", "zero_point_term_to_add_eV": {"r²SCAN+rVV10": 0.05}}, {"quantity": "reverse barrier, for a part of the step", "definition": "The energy of the saddle less that of the path's end.", "eV": {"r²SCAN+rVV10": 0.1, "HSE06-D3(BJ)": 0.11, "rev-vdW-DF2": 0.09, "RPBE": 0.05, "ωB97M-V": 0.07}, "agreement": "The slab's 4 methods with dispersion span 0.04 eV.", "zero_point_term_to_add_eV": {"r²SCAN+rVV10": 0.0}}, {"quantity": "reaction energy", "definition": "The energy of the path's end less that of the reactants apart. It's negative where the step releases energy. The product is the minimum in which this path ends, and may not be the lowest.", "eV": {"r²SCAN+rVV10": -1.6, "HSE06-D3(BJ)": -2.19, "rev-vdW-DF2": -1.86, "RPBE": -0.49, "ωB97M-V": -2.18}, "agreement": "The slab's 4 methods with dispersion agree on the sign, and span 0.59 eV, or 37% of r²SCAN+rVV10's value. RPBE, without dispersion, has the same sign as r²SCAN+rVV10.", "zero_point_term_to_add_eV": {"r²SCAN+rVV10": 0.05}}], "rate_constants": {"about": "log₁₀ of rates in s⁻¹ over one saddle at one site, by harmonic transition-state theory. Each takes its method's energies, and r²SCAN+rVV10's quantum vibrations of the atoms that the zero-point terms cover, with those under 50 cm⁻¹ raised to that. The spread is that of the methods with dispersion. It isn't the whole error, since tunnelling, other paths, anharmonic motion and the other atoms' entropy are left out. None is given where a barrier is too low for the theory, or from a molecule that the method binds by under 3kT. They haven't been checked against measurements, and aren't rates of growth or etching.", "tables": [{"of": "From the gas over the saddle. It's for a free site and an ideal gas at 1 Torr, and holds while adsorbed molecules mostly desorb again. None is given where they would mostly fill the site. That saddle is only a later part's, and an earlier one may lie higher.", "rates": [{"celsius": 1600, "log10_per_second": {"r²SCAN+rVV10": 4.1, "HSE06-D3(BJ)": null, "rev-vdW-DF2": null, "RPBE": 1.3, "ωB97M-V": null}}]}, {"of": "From the path's start over the saddle. The molecule can desorb instead, so this doesn't rank gases by how readily they react. That saddle is only a later part's, and an earlier one may lie higher.", "rates": [{"celsius": 1100, "log10_per_second": {"r²SCAN+rVV10": 11.6, "HSE06-D3(BJ)": 11.6, "rev-vdW-DF2": 11.7, "RPBE": 11.6, "ωB97M-V": 11.7}, "spread_in_decades": 0.1}, {"celsius": 1350, "log10_per_second": {"r²SCAN+rVV10": 11.7, "HSE06-D3(BJ)": 11.8, "rev-vdW-DF2": 11.9, "RPBE": 11.7, "ωB97M-V": 11.8}, "spread_in_decades": 0.2}, {"celsius": 1600, "log10_per_second": {"r²SCAN+rVV10": 11.8, "HSE06-D3(BJ)": 11.9, "rev-vdW-DF2": 11.9, "RPBE": 11.8, "ωB97M-V": 11.9}, "spread_in_decades": 0.1}]}, {"of": "Backwards from the path's end over the saddle. That saddle is only a later part's, and an earlier one may lie higher.", "rates": [{"celsius": 1100, "log10_per_second": {"r²SCAN+rVV10": 12.0, "HSE06-D3(BJ)": 12.0, "rev-vdW-DF2": 12.0, "RPBE": 12.2, "ωB97M-V": 12.1}, "spread_in_decades": 0.1}, {"celsius": 1350, "log10_per_second": {"r²SCAN+rVV10": 12.1, "HSE06-D3(BJ)": 12.0, "rev-vdW-DF2": 12.1, "RPBE": 12.2, "ωB97M-V": 12.2}, "spread_in_decades": 0.2}, {"celsius": 1600, "log10_per_second": {"r²SCAN+rVV10": 12.1, "HSE06-D3(BJ)": 12.1, "rev-vdW-DF2": 12.1, "RPBE": 12.2, "ωB97M-V": 12.2}, "spread_in_decades": 0.1}]}]}, "states": {"about": "All of these are r²SCAN+rVV10's, unless a key names another method. An atom's number is its place in the cell, and a bonded neighbour is any atom within about 1.3 times the sum of the covalent radii, which at a saddle can be a mere contact. Energies count from the surface before the step, with any arriving gas far away. An imaginary wavenumber is from DFT's curvature along a direction that the optimiser's model gave, so its size is a lower limit. Stiff vibrations are the harmonic ones above 1300 cm⁻¹, of the atoms around the reacting bonds alone. Bader's charges are left out where their basins were doubtful, and on a slab with covalent bonds between like atoms, where their signs can mislead. Löwdin's are on another scale, and are too positive by the electrons that their orbitals miss, as their mean shows. Atoms' moments are Hirshfeld's. A slab's gap and edges are those of the whole thin slab at its k-points, surface states and underside included, so they aren't the material's own. Those points omit Γ, so they can overstate even the slab's gap, and serve only to compare states. Where a molecule has no bound empty level, its LUMO is a state of its box. The dipole is the whole cell's, and is positive where its positive end is on top.", "in_order": [{"state": "the surface before the step", "is": "a minimum", "stiff_vibrations_per_cm": [2179, 2180, 2191], "bonded_neighbours_Å": {"C30": "Si15 1.84, Si14 1.85, Si46 1.85", "C31": "Si15 1.84, Si16 1.85, Si47 1.85"}, "loewdin_charges_e": {"C30": -0.78, "C31": -0.78, "mean of all atoms": 0.04}, "moments_muB": {"cell": 2.0, "C31": 0.61, "C30": 0.61, "Si15": 0.11}, "gap_eV": {"r²SCAN+rVV10": 1.62, "HSE06-D3(BJ)": 2.3}, "band_edges_from_the_vacuum_eV": {"r²SCAN+rVV10": {"highest_filled": -5.94, "lowest_empty": -4.33}, "HSE06-D3(BJ)": {"highest_filled": -6.32, "lowest_empty": -4.02}}, "dipole_e_Å": -2.42}, {"state": "the arriving gas", "is": "a molecule of AlCl₃", "lengths_Å": {"Al223–Cl224": 2.07}, "bonded_neighbours_Å": {"Al223": "Cl225 2.07, Cl226 2.07, Cl224 2.07", "Cl224": "Al223 2.07"}, "loewdin_charges_e": {"Al223": 1.07, "Cl224": -0.28, "mean of all atoms": 0.06}, "homo_lumo_gap_eV": {"r²SCAN+rVV10": 6.51, "HSE06-D3(BJ)": 7.14}}, {"state": "the path's start", "is": "a minimum", "energy_eV": -1.74, "lengths_Å": {"Al223–C30": 2.01, "Cl224–C31": 1.87, "Al223–Cl224": 2.52}, "stiff_vibrations_per_cm": [2203, 2216, 2232], "bonded_neighbours_Å": {"C30": "Si15 1.89, Si14 1.89, Si46 1.93, Al223 2.01", "C31": "Cl224 1.87, Si15 1.89, Si16 1.90, Si47 1.92", "Al223": "C30 2.01, Cl226 2.11, Cl225 2.12, Cl224 2.52, Si15 2.86", "Cl224": "C31 1.87, Al223 2.52"}, "loewdin_charges_e": {"C30": -1.04, "C31": -0.7, "Al223": 0.89, "Cl224": 0.09, "mean of all atoms": 0.04}, "gap_eV": {"r²SCAN+rVV10": 3.25, "HSE06-D3(BJ)": 3.92}, "dipole_e_Å": -2.88, "other_bonds_since_the_reactants": "Si15–Al223 formed"}, {"state": "the saddle", "is": "a saddle", "energy_eV": -1.5, "lengths_Å": {"Al223–C30": 2.01, "Cl224–C31": 1.84, "Al223–Cl224": 2.96}, "angles_deg": {"Cl224–Al223–C30": 84, "Al223–Cl224–C31": 100}, "imaginary_wavenumber_per_cm": 51, "stiff_vibrations_per_cm": [2177, 2201, 2246], "bonded_neighbours_Å": {"C30": "Si15 1.89, Si14 1.91, Si46 1.91, Al223 2.01", "C31": "Cl224 1.84, Si15 1.89, Si16 1.89, Si47 1.92", "Al223": "C30 2.01, Cl225 2.12, Cl226 2.12", "Cl224": "C31 1.84"}, "loewdin_charges_e": {"C30": -1.03, "C31": -0.71, "Al223": 0.92, "Cl224": 0.03, "mean of all atoms": 0.04}, "gap_eV": {"r²SCAN+rVV10": 3.32, "HSE06-D3(BJ)": 3.94}, "dipole_e_Å": -2.83}, {"state": "the path's end", "is": "a minimum", "energy_eV": -1.6, "lengths_Å": {"Al223–C30": 2.02, "Cl224–C31": 1.83, "Al223–Cl224": 3.51}, "stiff_vibrations_per_cm": [2189, 2205, 2212], "bonded_neighbours_Å": {"C30": "Si15 1.89, Si14 1.91, Si46 1.91, Al223 2.02", "C31": "Cl224 1.83, Si16 1.88, Si15 1.89, Si47 1.91", "Al223": "C30 2.02, Cl226 2.12, Cl225 2.13, Si14 3.01", "Cl224": "C31 1.83"}, "loewdin_charges_e": {"C30": -1.04, "C31": -0.72, "Al223": 0.93, "Cl224": -0.01, "mean of all atoms": 0.04}, "gap_eV": {"r²SCAN+rVV10": 3.33, "HSE06-D3(BJ)": 3.95}, "dipole_e_Å": -2.89, "other_bonds_since_the_reactants": "Si14–Al223 formed"}]}, "structures": {"about": "Positions in Å of the reacting groups and the atoms that hold them, with the vacuum along +z. The slab is periodic in its plane, so two bonded atoms may be printed a cell apart. The minima and saddles are r²SCAN+rVV10's.", "the path's start": "Si14 3.08 8.76 12.77; Si15 6.13 8.63 12.75; Si16 9.25 8.72 12.78; C30 4.65 9.68 12.24; C31 7.67 9.55 12.15; Si46 4.62 9.77 10.32; Si47 7.68 9.77 10.24; Al223 4.99 11.11 13.61; Cl224 7.49 11.08 13.21; Cl225 4.81 10.46 15.62; Cl226 4.63 13.19 13.72", "the saddle": "Si14 3.08 8.74 12.76; Si15 6.10 8.71 12.77; Si16 9.25 8.72 12.77; C30 4.62 9.72 12.21; C31 7.67 9.57 12.17; Si46 4.61 9.77 10.30; Si47 7.68 9.76 10.25; Al223 4.62 11.33 13.41; Cl224 7.56 11.09 13.19; Cl225 3.40 11.01 15.11; Cl226 5.20 13.34 13.75", "the path's end": "Si14 3.06 8.75 12.76; Si15 6.09 8.77 12.78; Si16 9.24 8.71 12.77; C30 4.58 9.76 12.20; C31 7.68 9.57 12.15; Si46 4.61 9.77 10.30; Si47 7.69 9.76 10.25; Al223 4.25 11.49 13.19; Cl224 7.73 11.11 13.13; Cl225 2.62 11.46 14.57; Cl226 5.32 13.16 13.91"}, "notes_on_the_results": {"doubts": ["At the path's start Al223–Cl224 parted already. No saddle was located for that, and one may lie higher.", "The total spin changes between the reactants apart and the path's start. The crossing between the spin states wasn't calculated, and may lie higher or slow the step."]}, "run_times": ["relaxations with the learned potential PET-MAD and D3(BJ) (222 atoms): 36 s on 8 vCPUs (Intel Xeon).", "r²SCAN+rVV10 relaxation in our DFT code, with the learned potential PET-MAD choosing the steps, 5 runs (222 atoms): 77 to 353 s each on 16 vCPUs (AMD EPYC).", "r²SCAN+rVV10 single point in our DFT code, with a search for lower electronic states, 8 runs (222 to 226 atoms): 217 to 488 s each on 16 vCPUs (AMD EPYC).", "search for the step's paths with the learned potential PET-MAD and D3(BJ) (226 atoms): 3,297 s on 16 vCPUs (Intel Xeon).", "r²SCAN+rVV10 relaxation of a molecule in our DFT code, with the learned potential PET-MAD choosing the steps (4 atoms): 15 s on 8 vCPUs (AMD EPYC).", "r²SCAN+rVV10 single point of a molecule in our DFT code, with a search for lower electronic states (4 atoms): 17 s on 8 vCPUs (AMD EPYC).", "r²SCAN+rVV10 search for saddles and their ends in our DFT code, with the learned potential PET-MAD choosing the steps (226 atoms): 1,359 s on 16 vCPUs (AMD EPYC).", "rev-vdW-DF2 single point of a molecule in our DFT code, with a search for lower electronic states (4 atoms): 14 s on 8 vCPUs (AMD EPYC).", "RPBE single point of a molecule in our DFT code, with a search for lower electronic states (4 atoms): 5 s on 8 vCPUs (AMD EPYC).", "HSE06-D3(BJ) single point of a molecule in our DFT code, with a search for lower electronic states (4 atoms): 14 s on 8 vCPUs (AMD EPYC).", "ωB97M-V single point of a molecule in our DFT code, with a search for lower electronic states (4 atoms): 46 s on 8 vCPUs (AMD EPYC).", "rev-vdW-DF2 single point in our DFT code, with a search for lower electronic states (222 atoms): 195 s on 16 vCPUs (AMD EPYC).", "RPBE single point in our DFT code, with a search for lower electronic states (222 atoms): 178 s on 16 vCPUs (AMD EPYC).", "HSE06-D3(BJ) single point in our DFT code, with a search for lower electronic states (222 atoms): 53 s on one H200.", "ωB97M-V single point in our DFT code, with a search for lower electronic states (222 atoms): 100 s on one H200.", "rev-vdW-DF2 single points on 3 structures in our DFT code, with a search for lower electronic states (226 atoms): 343 s on 16 vCPUs (AMD EPYC).", "RPBE single points on 3 structures in our DFT code, with a search for lower electronic states (226 atoms): 325 s on 16 vCPUs (Intel Xeon).", "HSE06-D3(BJ) single points on 3 structures in our DFT code, with a search for lower electronic states (226 atoms): 69 s on one H200.", "ωB97M-V single points on 3 structures in our DFT code, with a search for lower electronic states (226 atoms): 225 s on one H200.", "r²SCAN+rVV10 force constants by finite differences in our DFT code, 4 runs (222 to 226 atoms): 1,501 to 3,549 s each on 16 vCPUs (AMD EPYC, Intel Xeon).", "r²SCAN+rVV10 force constants by finite differences in our DFT code (4 atoms): 72 s on 8 vCPUs (AMD EPYC)."]}